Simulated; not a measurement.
{"formula": "RbRhF5", "space_group": "Imma", "property": "refractive index and optical absorption", "method": {"name": "r²SCAN by independent particles, moved to HSE06's gap, without excitons, local fields, phonons or spin–orbit coupling", "program": "dft", "known_error": "We have no test on magnets, and in our tests on 54 other crystals with direct gaps over 1.2 eV, it missed the refractive index measured below the gap by 3% on average."}, "notes": ["The onsets share the error of HSE06's gap. In our one test on a magnet of a 4d or 5d metal HSE06's gap was about 2 eV wider than the measured one, and in 44 magnetic insulators of 3d metals it missed by 0.7 eV on average.", "Coordinates of k are in the reciprocal axes of the conventional cell.", "The remaining notes are on the crystal's structure and ground state.", "r²SCAN can choose the wrong magnetic order, or give one to a crystal that really has none."], "caution": "Some of these results are doubtful; see the notes after them.", "structure": {"cell": {"a": 7.537, "b": 8.073, "c": 7.933}, "sites": [["Rb", "4e", 0, 0.25, 0.7157], ["Rh", "4c", 0.25, 0.25, 0.25], ["F", "4e", 0, 0.25, 0.3312], ["F", "8g", 0.25, 0.0158, 0.25], ["F", "8i", 0.1952, 0.25, 0.0179]], "relaxed_in": "r²SCAN", "starting_structure": "a calculated one from the Alexandria database"}, "values": {"refractive_index_at_long_wavelengths": 1.64, "electronic_permittivity": 2.7, "refractive_index_at_589_nm": 1.69, "refractive_index_at_589_nm_by_polarisation": {"along a": 1.69, "along b": 1.69, "along c": 1.7}, "birefringence_at_long_wavelengths": 0.025, "birefringence_at_589_nm": 0.009, "abbe_number": null, "onset_of_direct_absorption_at_1_per_μm_eV": 3.35, "onset_above_band_gap_eV": 0.66, "onset_of_direct_absorption_at_10_per_μm_eV": 3.38, "direct_absorption_at_589_nm_per_μm": 0, "efficiency_of_an_ideal_solar_cell_0.5_μm_thick_by_direct_absorption_percent": 2.2}, "ground_state": {"method": "r²SCAN", "program": "dft", "energy_above_hull_meV_per_atom": 22, "magnetic_order": "antiferromagnetic"}, "notes_on_the_results": {"notes": ["Every transition is moved up by 1.80 eV, which makes the least direct gap 2.70 eV, as in HSE06. That is also its band gap, to within 0.02 eV.", "The transition across r²SCAN's least direct gap, at a point near k = (0, 0, 0.46), is forbidden or nearly so: its Kane energy 2|p|²/m is under 0.01 eV. No transition at that point up to 3.0 eV higher has a mean Kane energy of 1 eV.", "Direct absorption that is under 1 per μm, but can still matter in a thick piece, begins at the least direct gap of 2.70 eV.", "Some polarisation reaches 1 per μm at 3.15 eV, and each has done so by 3.35 eV. But they don't all reach it at once until 4.91 eV. By axis, it is first reached at 3.15 eV along a, 3.34 eV along b and 3.34 eV along c.", "Up to 10 eV, the mean ε₂, smoothed by 0.1 eV, has 5 peaks, of which the lowest in energy and the most prominent are 1.0 at 3.9 eV, 4.9 at 5.1 eV, 1.0 at 6.6 eV and 7.6 at 8.7 eV.", "The mean index rises by 0.0463 from 656 to 486 nm, for an Abbe number of 15.0, which doesn't count, since the crystal absorbs at or near those wavelengths.", "Sunlight (AM1.5G) offers 4.1 mA/cm² above the band gap of 2.69 eV, of which a film 500 nm thick on a mirror, with no reflection at its front, absorbs 1.0. With only the radiative loss of a perfect absorber with that gap, a film's efficiency would be 2.2%. That is as uncertain as the absorption near the edge.", "The shift exceeds the gap that it corrects, so the strength of the absorption near the edge is uncertain. Where that absorption is strong, the index is uncertain too, even at long wavelengths. In a magnet one shift for all transitions is crude, and those within an ion's own shell, which colour many such crystals, are missing.", "The remaining notes are on the crystal's structure and ground state.", "The crystal lies 22 meV per atom above another structure of this formula, one built by analogy in space group P2_12_12_1.", "Without a U, the gap in r²SCAN of a compound with moments on an open d shell can be several times too narrow.", "The ground state leaves out spin–orbit coupling, which is strong on Rh, and can change or remove the moments, and with them the order and any gap."]}, "run_times": {"this_property": ["HSE06 single point with band energies (14 atoms, 3×3×3 k-mesh, bands at 6 k-points, spin-polarised): 23 s on 16 vCPUs (Intel Xeon).", "r²SCAN single point with independent-particle optics (14 atoms, 192 k-points, 48-point k-mesh for the optics, 120 bands, k·p interpolation between the k-points, spin-polarised): 56 s on 16 vCPUs (Intel Xeon).", "r²SCAN single point with independent-particle optics (14 atoms, 192 k-points, 1 k-point for the optics, 30 empty bands, spin-polarised): 31 s on 16 vCPUs (Intel Xeon).", "Together these used 29 vCPU-minutes."]}}